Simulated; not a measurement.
{"title": "The binding of O–P pairs in Al", "host": {"structure": "face-centred cubic", "space_group": "Fm-3m (225)", "sites_in_the_supercell": 108, "its_shortest_side_Å": 12.0}, "method": "Plane-wave PAW DFT in VASP 6.6.1, at 0 K and with no zero-point energy, in one periodic supercell of the ideal crystal. The learned potential PET-MAD proposed starts, and r²SCAN relaxed them. PBEsol and RPBE are single points on those structures, scaled to each one's own volume, and might themselves prefer others. r²SCAN is corrected to a denser k-mesh, on which the other two ran self-consistently. All three share r²SCAN's correction for elastic images. Relaxations were at a fixed lattice, at 420 eV on a 2×2×2 shifted mesh. The pairs' began shaken, and any symmetry that they nearly ended with was then made exact. The guests' values are from final single points at 500 eV, on a 4×4×4 shifted mesh in r²SCAN, with Gaussian smearing of 0.2 eV extrapolated to none. The denser mesh is 6×6×6 shifted, with r²SCAN's density held, so VASP warns of its stress and forces, which aren't used. The potential relaxed 35 placings of the pair, and r²SCAN 3 of those: the nearest few, and the potential's lowest. So a lower form, or a bound one further apart, can have been missed. Sites are compared without the correction for images, with a replaced atom going to the bulk. No run with a guest had spin.", "definitions": "A binding energy is the total energy of the two lone guests' cells, less that of the pair's cell and the perfect one, so it's positive where they attract. It's corrected for each cell's elastic energy with its periodic images, by point dipoles in an anisotropic continuum, from r²SCAN's stresses and stiffness in all three methods. Each guest is on the site that r²SCAN found lowest for it alone, of those listed as tried, and may shift in a pair. Only the lowest place of each sort is given, and another, such as a second kind of void, can lie within 0.03 eV. The host lacks only the atoms that the guests replace. No further vacancy, antisite or third guest takes part, and nothing precipitates, though any of those may lie far lower. Spins are collinear, with no spin–orbit coupling. A relaxation volume is that by which the free crystal would swell, and a moment is that in the atom's own sphere. A guest's neighbours are the host's atoms up to 0.35 Å beyond its nearest. A lone guest's offset of under 0.1 Å from its site may only be left from a shaken start.", "lab_check": "Pairs of a substitutional and an interstitial guest missed our mark against measurements. For O with Ti, V and Ta in Nb, r²SCAN binds too weakly by 0.19, 0.14 and 0.24 eV (27, 25 and 80%), so its mean error is 37% of their mean binding, where the mark was 30%. The signs and the order are right. Those measurements (Lauf and Altstetter, Acta Metall. 27, 1979) rest on a model of trapping in alloys of a few per cent. No other host, and no interstitial but O, was checked.", "known_errors": "The cell's size is probably the largest error. Going from 108 to 256 atoms moved r²SCAN's binding energy of the closest pair by 0.004 eV (2%) for Al–Al in Cu and 0.005 (10%) for Cu–Cu in Al, but by 0.08 (48%) for Ti–O in Al, whose greatest fell by 0.06 (60%). So one of under about 0.1 eV may be the cell's, even where the methods agree. Relaxing at the coarser settings can leave 0.02 eV, which is 20% of a weak binding of 0.1 eV. In five cases, denser meshes moved r²SCAN's by up to 0.024 eV (at most 14% of a case's largest), and the other two methods', with the shared correction, by up to 0.04 (at most 42%). In two, a higher cutoff with harder datasets moved them by up to 0.008 eV (5%). Those tests moved a lone guest's relaxation volume by up to 1.3 Å³ (20%). A harder search with the same potential, from another seed, found no lower pair in 6 of 6 cases. All these tests were in Al or Cu, but for one of the self-consistent mesh in Mo. Halving the smearing moves a binding energy by 0.005 eV on average (5% of a weak one), and by up to 0.025. No second code has repeated these values.", "host's_volume_per_atom_Å³": {"r²SCAN": 15.85, "PBEsol": 16.19, "RPBE": 16.76}, "lone_guests_in_r²SCAN": {"O": {"site": "between the sites", "other_sites_tried_eV_above_it": {"off-centre in a vacancy of Al": 0.64}, "neighbours_Å": "4 Al at 1.87", "Bader_charge": -1.86, "relaxation_volume_Å³": 8.4, "principal_elastic_dipoles_eV": [4.9, 4.9, 4.9]}, "P": {"site": "in place of Al", "other_sites_tried_eV_above_it": {"between the sites": 1.89}, "neighbours_Å": "4 Al at 2.78, 4 Al at 2.81, 4 Al at 2.83", "off_its_site_Å": 0.04, "Bader_charge": -1.78, "relaxation_volume_Å³": -1.6, "principal_elastic_dipoles_eV": [-0.9, -0.9, -0.9]}}, "pairs": [{"distance_Å": 2.7, "binding_energy_eV": {"r²SCAN": -0.267, "PBEsol": -0.303, "RPBE": -0.187}, "of_which_the_corrections_eV": {"for_images": 0.009, "r²SCAN's_to_the_densest_mesh": -0.02}, "r²SCAN": {"shared_neighbours": 0, "change_in_relaxation_volume_Å³": 5.9, "host's_largest_move_Å": 0.15, "O": {"neighbours_Å": "3 Al at 1.79", "Bader_charge": -1.75}, "P": {"neighbours_Å": "2 Al at 2.44, 1 Al at 2.46", "off_its_site_Å": 0.64, "Bader_charge": -2.03}}}, {"distance_Å": 3.18, "binding_energy_eV": {"r²SCAN": 0.125, "PBEsol": 0.088, "RPBE": 0.111}, "of_which_the_corrections_eV": {"for_images": 0.004, "r²SCAN's_to_the_densest_mesh": -0.017}, "r²SCAN": {"shared_neighbours": 2, "host's_largest_move_Å": 0.17, "O": {"neighbours_Å": "2 Al at 1.86, 1 Al at 1.88, 1 Al at 1.89", "Bader_charge": -1.85}, "P": {"neighbours_Å": "1 Al at 2.57, 1 Al at 2.61, 1 Al at 2.66, 1 Al at 2.70, 1 Al at 2.75, 1 Al at 2.81, 2 Al at 2.92", "off_its_site_Å": 0.33, "Bader_charge": -1.96}}}, {"distance_Å": 4.57, "binding_energy_eV": {"r²SCAN": 0.022, "PBEsol": 0.03, "RPBE": 0.033}, "of_which_the_corrections_eV": {"for_images": -0.002, "r²SCAN's_to_the_densest_mesh": 0.002}, "r²SCAN": {"shared_neighbours": 1, "host's_largest_move_Å": 0.2, "O": {"neighbours_Å": "1 Al at 1.86, 2 Al at 1.87, 1 Al at 1.89", "Bader_charge": -1.86}, "P": {"neighbours_Å": "1 Al at 2.62, 2 Al at 2.67, 2 Al at 2.76, 2 Al at 2.82, 1 Al at 2.84, 2 Al at 2.88", "off_its_site_Å": 0.24, "Bader_charge": -1.9}}}], "greatest_binding_energy_of_these_eV": {"r²SCAN": 0.125, "PBEsol": 0.088, "RPBE": 0.111}, "the_methods'_agreement": {"the_closest_form": "repels in r²SCAN, PBEsol and RPBE", "each_method's_lowest_form": "attracts in r²SCAN, PBEsol and RPBE", "methods_that_prefer_another_form_than_r²SCAN's_by_over_0.02_eV": "none"}, "pairing_constant": {"about": "The number of pairs over the product of the lone guests' numbers, all three counted per host atom, in a dilute solution at equilibrium. It's summed over the listed forms that bind, each by its number of orientations, and has no vibrational or magnetic entropy, so it's good only to an order of magnitude at best. It's less sure where a lone guest rattles on its site, as F does in Cu, whose 24 orientations could as well count as one. The guests may not move fast enough to reach it.", "log10_at_100_°C": {"r²SCAN": 2.8, "PBEsol": 2.3, "RPBE": 2.6}, "log10_at_400_°C": {"r²SCAN": 2.1, "PBEsol": 1.9, "RPBE": 2.0}}, "atoms_near_r²SCAN's_lowest_pair_Å": "O 0.00 0.00 0.00; P -0.72 0.80 3.00; Al -1.09 -1.10 1.04; Al 1.11 1.08 1.03; Al -1.07 1.07 -1.12; Al 1.08 -1.08 -1.12; Al 1.06 -1.06 2.96; Al 1.03 0.99 4.93; Al -0.99 -1.02 4.92; Al 1.02 3.00 2.95; Al -0.99 2.98 4.91; Al -3.01 -1.01 2.95; Al -2.98 0.99 4.91; Al -0.99 3.02 0.94; Al -3.02 0.99 0.94; Al -2.96 2.96 2.93; Al 1.01 -3.03 0.94; Al 3.03 -1.01 0.94; Al 1.01 3.01 -1.05; Al -3.01 -1.01 -1.06; Al -0.98 -3.03 -1.05; Al 3.03 0.98 -1.05; Al -0.98 -1.01 -3.08; Al 1.01 0.98 -3.08", "run_times": ["a reference's energy against its size, by r²SCAN in VASP (1 atoms): 53 s on 32 vCPUs (AMD EPYC).", "a reference's energy against its size, by PBEsol in VASP (1 atoms): 31 s on 32 vCPUs (AMD EPYC).", "a reference's energy against its size, by RPBE in VASP (1 atoms): 35 s on 32 vCPUs (AMD EPYC).", "a relaxation by r²SCAN at the quick settings, in VASP, 13 runs (108 to 109 atoms): 159 to 805 s each on 32 vCPUs (AMD EPYC, Intel Xeon).", "the strained host, for its stiffness, by r²SCAN in VASP, 6 runs (1 atoms): 191 to 357 s each on 32 vCPUs (AMD EPYC).", "tests of the perfect cell for a distortion and a moment, by r²SCAN in VASP (108 atoms): 1,274 s on 32 vCPUs (AMD EPYC).", "a single point by r²SCAN at the final settings, and on a denser mesh with its density held, in VASP, 8 runs (108 to 109 atoms): 702 to 8,387 s each on 32 vCPUs (AMD EPYC, Intel Xeon).", "a search with the learned potential PET-MAD, 9 runs: 48 to 265 s each on 8 vCPUs (AMD EPYC, Intel Xeon).", "a single point by PBEsol at the final settings, in VASP, 6 runs (108 to 109 atoms): 220 to 6,401 s each on 32 vCPUs (AMD EPYC, Intel Xeon).", "a single point by RPBE at the final settings, in VASP, 6 runs (108 to 109 atoms): 363 to 4,779 s each on 32 vCPUs (AMD EPYC, Intel Xeon)."]}